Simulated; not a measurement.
{"formula": "Cu2TeS3", "space_group": "Cc", "property": "surface energy and band edges", "of": {"face": "(0 0 1)", "terminations": ["S, with S at 0.13 Å and S at 0.95 Å beneath it as cut", "Te, with Cu at 0.17 Å beneath it as cut"]}, "method": {"name": "r²SCAN on a slab", "program": "dft"}, "notes": ["The cut breaks 5.7 Cu–S (2.34 to 2.40 Å) bonds per nm², for the two new faces together.", "The slab's two sides differ, so its energy and stress are their means, and any pair of numbers is in the order of the terminations.", "The slab is bare and stoichiometric. A learned potential (PET-OMat) chose its cut.", "The values leave out spin–orbit coupling.", "The remaining notes are on the crystal's structure and ground state.", "r²SCAN puts Cu's and Ag's filled d levels too high, so such a compound's gap is typically 0.6 to 1.1 eV too narrow, and can close."], "caution": "Some of these results are doubtful; see the notes after them.", "values": {"mean_surface_energy_J_per_m2": null, "ionisation_energy_eV": null, "electron_affinity_eV": null}, "structure": {"cell": {"a": 6.412, "b": 10.98, "c": 7.232, "beta": 108.11}, "sites": [["Cu", "4a", 0, 0.0588, 0], ["Cu", "4a", 0.0409, 0.2603, 0.5118], ["Te", "4a", 0.0145, 0.3691, 0.975], ["S", "4a", 0.3651, 0.058, 0.04], ["S", "4a", 0.4012, 0.3977, 0.1589], ["S", "4a", 0.4087, 0.281, 0.6783]], "relaxed_in": "r²SCAN", "starting_structure": "a calculated one from the Alexandria database", "slab": {"atoms": 36, "thickness_A": 20.6, "surface_cell": {"a": 6.36, "b": 6.36, "gamma": 119.4}}}, "ground_state": {"method": "r²SCAN", "program": "dft", "energy_above_hull_meV_per_atom": 57, "magnetic_order": "none"}, "notes_on_the_results": {"notes": ["As cut, the slab seems to have an electric field inside, from a polar cut or from charge that passes between its sides, and it wasn't relaxed. Another termination of this face needn't have one. Such a field tilts a slab's levels, and makes its energy depend on its thickness. So its figures are unreliable, and none is given as a value."], "on_the_method": {"known_error": "None applies, since it gives no value."}}, "run_times": {"this_property": ["The learned potential PET-OMat, first guess at the structure, which DFT may not use (12 atoms): 9 s on 4 vCPUs (AMD EPYC).", "The learned potential PET-OMat, screening and relaxations of candidate slabs, 4 runs (at most 128 atoms): from 57 s (1 face) to 5.8 min (14 faces) on 16 vCPUs, summing to 9.6 min.", "r²SCAN single point, 29 runs: from 11 s (36 atoms, 6 k-points, cell with vacuum) to 8.5 min (120 atoms, 36 k-points, cell with vacuum) on 16 vCPUs (AMD EPYC), summing to 53 min.", "r²SCAN single point, 5 runs: from 22 s (12 atoms, 5×5×5 k-mesh) to 48 s (12 atoms, 160 k-points) on 4 vCPUs (AMD EPYC), summing to 2.7 min.", "r²SCAN relaxation in a fixed cell, 10 runs (cell with vacuum): from 28 s (24 atoms, 16 k-points, 7 steps) to 11 min (120 atoms, 18 k-points, 7 steps) on 16 vCPUs, summing to 29 min.", "r²SCAN single point with band energies, 3 runs (cell with vacuum): from 44 s (36 atoms, 20 k-points, bands at 20 k-points) to 12 min (120 atoms, 36 k-points, bands at 17 k-points) on 16 vCPUs (AMD EPYC), summing to 15 min.", "r²SCAN single point with band energies, 2 runs (12 atoms, bands at 1 k-point): 15 s (63 k-points) and 20 s (100 k-points) on 4 vCPUs (AMD EPYC).", "HSE06 single point with band energies (12 atoms, 63 k-points, bands at 5 k-points): 31 s on 16 vCPUs (AMD EPYC).", "HSE06 single point, 4 runs (cell with vacuum): from 57 s (24 atoms, 9 k-points) to 19 min (72 atoms, 8 k-points) on 16 vCPUs (AMD EPYC), summing to 23 min.", "Together these used 35 vCPU-hours.", "These runs were for 7 cuts of its faces together."]}}